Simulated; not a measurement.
{"formula": "CaSO4", "space_group": "Pnma", "property": "infrared spectrum", "method": {"name": "r²SCAN, from the harmonic vibrations at Γ and the Born charges", "program": "dft", "known_error": "In our tests of r²SCAN on 200 measured infrared and Raman lines of 41 crystals, half of the frequencies were within 1.6% and nine in ten within 7%, soft ones worst, but no intensity was compared with a measurement."}, "notes": ["By symmetry, the optical modes are 11Ag + 7B1g + 11B2g + 7B3g, seen in Raman spectra alone; 10B1u + 6B2u + 10B3u, seen in infrared spectra alone; and 7Au, seen in neither.", "Only a few kinds of bond are examined in naming a mode's motion, so it may also stretch others.", "The lines are at their harmonic, transverse frequencies, and a negative one is imaginary. Stability away from Γ wasn't calculated. Intensities are areas, averaged over directions and for a mole of the formula as it's written. A relative one has the largest as 100, and is null where symmetry forbids the line. Brackets give the direction of the field that is absorbed. Only the main shares of the kinetic energy are given.", "The remaining notes are on the crystal's structure and ground state.", "The gap in r²SCAN is typically 20 to 30% too narrow, by our tests."], "caution": "Some of these results are doubtful; see the notes after them.", "structure": {"cell": {"a": 7.811, "b": 5.3, "c": 6.826}, "sites": [["Ca", "4c", 0.1924, 0.25, 0.1786], ["S", "4c", 0.0529, 0.25, 0.6772], ["O", "4c", 0.1991, 0.25, 0.54], ["O", "4c", 0.3884, 0.25, 0.9251], ["O", "8d", 0.0637, 0.0208, 0.8029]], "relaxed_in": "r²SCAN", "starting_structure": "a calculated one from the Materials Project"}, "values": {"infrared_active_lines": 26, "strongest_line_cm-1": null, "as_calculated_for_the_unstable_structure": {"strongest_line_cm-1": 1064, "its_intensity_km_per_mol": 896, "total_intensity_km_per_mol": 3596, "highest_polar_longitudinal_frequency_cm-1": 1274, "lines": [{"frequency_cm-1": -98, "symmetry": "B3g", "relative_intensity": null, "raman_active": true, "kinetic_energy": "O 59%, Ca 41%", "motion": "turns SO₄ groups"}, {"frequency_cm-1": -43, "symmetry": "B1g", "relative_intensity": null, "raman_active": true, "kinetic_energy": "Ca 54%, O 39%"}, {"frequency_cm-1": 38, "symmetry": "Au", "relative_intensity": null, "raman_active": false, "kinetic_energy": "O 49%, Ca 44%"}, {"frequency_cm-1": 46, "symmetry": "B2u (∥ b)", "relative_intensity": 15, "raman_active": false, "kinetic_energy": "O 62%, Ca 35%"}, {"frequency_cm-1": 76, "symmetry": "Ag", "relative_intensity": null, "raman_active": true, "kinetic_energy": "Ca 73%, O 19%"}, {"frequency_cm-1": 102, "symmetry": "Au", "relative_intensity": null, "raman_active": false, "kinetic_energy": "O 55%, Ca 35%"}, {"frequency_cm-1": 113, "symmetry": "B3u (∥ a)", "relative_intensity": 0, "raman_active": false, "kinetic_energy": "Ca 51%, O 43%"}, {"frequency_cm-1": 122, "symmetry": "Ag", "relative_intensity": null, "raman_active": true, "kinetic_energy": "O 79%"}, {"frequency_cm-1": 128, "symmetry": "B1g", "relative_intensity": null, "raman_active": true, "kinetic_energy": "O 93%", "motion": "turns SO₄ groups"}, {"frequency_cm-1": 131, "symmetry": "B2g", "relative_intensity": null, "raman_active": true, "kinetic_energy": "Ca 66%, O 21%"}, {"frequency_cm-1": 136, "symmetry": "B1u (∥ c)", "relative_intensity": 12, "raman_active": false, "kinetic_energy": "Ca 49%, O 43%"}, {"frequency_cm-1": 139, "symmetry": "Au", "relative_intensity": null, "raman_active": false, "kinetic_energy": "O 87%", "motion": "turns SO₄ groups"}, {"frequency_cm-1": 151, "symmetry": "B3u (∥ a)", "relative_intensity": 0, "raman_active": false, "kinetic_energy": "O 60%, S 28%", "motion": "shifts SO₄ groups"}, {"frequency_cm-1": 155, "symmetry": "B3g", "relative_intensity": null, "raman_active": true, "kinetic_energy": "O 73%, Ca 23%", "motion": "turns SO₄ groups"}, {"frequency_cm-1": 158, "symmetry": "B3g", "relative_intensity": null, "raman_active": true, "kinetic_energy": "O 60%, Ca 33%"}, {"frequency_cm-1": 160, "symmetry": "B3u (∥ a)", "relative_intensity": 9, "raman_active": false, "kinetic_energy": "O 51%, Ca 45%"}, {"frequency_cm-1": 162, "symmetry": "B2u (∥ b)", "relative_intensity": 17, "raman_active": false, "kinetic_energy": "O 64%, Ca 33%"}, {"frequency_cm-1": 168, "symmetry": "B2g", "relative_intensity": null, "raman_active": true, "kinetic_energy": "O 85%", "motion": "turns SO₄ groups"}, {"frequency_cm-1": 177, "symmetry": "Ag", "relative_intensity": null, "raman_active": true, "kinetic_energy": "Ca 56%, O 28%, S 16%"}, {"frequency_cm-1": 181, "symmetry": "B1u (∥ c)", "relative_intensity": 4, "raman_active": false, "kinetic_energy": "O 56%, Ca 32%"}, {"frequency_cm-1": 188, "symmetry": "B1g", "relative_intensity": null, "raman_active": true, "kinetic_energy": "O 53%, Ca 32%", "motion": "shifts SO₄ groups"}, {"frequency_cm-1": 190, "symmetry": "B2g", "relative_intensity": null, "raman_active": true, "kinetic_energy": "O 61%, S 24%", "motion": "shifts SO₄ groups"}, {"frequency_cm-1": 200, "symmetry": "B2g", "relative_intensity": null, "raman_active": true, "kinetic_energy": "O 61%, S 29%", "motion": "shifts SO₄ groups"}, {"frequency_cm-1": 204, "symmetry": "B3g", "relative_intensity": null, "raman_active": true, "kinetic_energy": "O 76%, S 21%", "motion": "shifts SO₄ groups"}, {"frequency_cm-1": 209, "symmetry": "Au", "relative_intensity": null, "raman_active": false, "kinetic_energy": "O 80%, Ca 19%", "motion": "turns SO₄ groups"}, {"frequency_cm-1": 212, "symmetry": "Ag", "relative_intensity": null, "raman_active": true, "kinetic_energy": "O 50%, Ca 34%, S 16%"}, {"frequency_cm-1": 213, "symmetry": "Ag", "relative_intensity": null, "raman_active": true, "kinetic_energy": "O 57%, Ca 30%"}, {"frequency_cm-1": 228, "symmetry": "B1g", "relative_intensity": null, "raman_active": true, "kinetic_energy": "O 81%", "motion": "turns SO₄ groups"}, {"frequency_cm-1": 233, "symmetry": "B1u (∥ c)", "relative_intensity": 0, "raman_active": false, "kinetic_energy": "O 72%, S 25%", "motion": "shifts SO₄ groups"}, {"frequency_cm-1": 234, "symmetry": "B1u (∥ c)", "relative_intensity": 14, "raman_active": false, "kinetic_energy": "Ca 85%"}, {"frequency_cm-1": 248, "symmetry": "B2u (∥ b)", "relative_intensity": 0, "raman_active": false, "kinetic_energy": "O 99%", "motion": "turns SO₄ groups"}, {"frequency_cm-1": 258, "symmetry": "B3u (∥ a)", "relative_intensity": 23, "raman_active": false, "kinetic_energy": "Ca 60%, O 36%"}, {"frequency_cm-1": 292, "symmetry": "B2g", "relative_intensity": null, "raman_active": true, "kinetic_energy": "Ca 95%"}, {"frequency_cm-1": 437, "symmetry": "Ag", "relative_intensity": null, "raman_active": true, "kinetic_energy": "O 99%", "motion": "bends SO₄ groups"}, {"frequency_cm-1": 437, "symmetry": "B2g", "relative_intensity": null, "raman_active": true, "kinetic_energy": "O 98%", "motion": "bends SO₄ groups"}, {"frequency_cm-1": 454, "symmetry": "B1g", "relative_intensity": null, "raman_active": true, "kinetic_energy": "O 100%", "motion": "bends SO₄ groups"}, {"frequency_cm-1": 454, "symmetry": "B1u (∥ c)", "relative_intensity": 0, "raman_active": false, "kinetic_energy": "O 100%", "motion": "bends SO₄ groups"}, {"frequency_cm-1": 463, "symmetry": "B3g", "relative_intensity": null, "raman_active": true, "kinetic_energy": "O 100%", "motion": "bends SO₄ groups"}, {"frequency_cm-1": 468, "symmetry": "B3u (∥ a)", "relative_intensity": 0, "raman_active": false, "kinetic_energy": "O 99%", "motion": "bends SO₄ groups"}, {"frequency_cm-1": 472, "symmetry": "B2u (∥ b)", "relative_intensity": 0, "raman_active": false, "kinetic_energy": "O 100%", "motion": "bends SO₄ groups"}, {"frequency_cm-1": 491, "symmetry": "Au", "relative_intensity": null, "raman_active": false, "kinetic_energy": "O 100%", "motion": "bends SO₄ groups"}, {"frequency_cm-1": 583, "symmetry": "Au", "relative_intensity": null, "raman_active": false, "kinetic_energy": "O 73%, S 27%", "motion": "bends SO₄ groups"}, {"frequency_cm-1": 591, "symmetry": "B2u (∥ b)", "relative_intensity": 9, "raman_active": false, "kinetic_energy": "O 73%, S 26%", "motion": "bends SO₄ groups"}, {"frequency_cm-1": 594, "symmetry": "B1u (∥ c)", "relative_intensity": 7, "raman_active": false, "kinetic_energy": "O 76%, S 24%", "motion": "bends SO₄ groups"}, {"frequency_cm-1": 601, "symmetry": "B3u (∥ a)", "relative_intensity": 0, "raman_active": false, "kinetic_energy": "O 75%, S 24%", "motion": "bends SO₄ groups"}, {"frequency_cm-1": 607, "symmetry": "Ag", "relative_intensity": null, "raman_active": true, "kinetic_energy": "O 79%, S 21%", "motion": "bends SO₄ groups"}, {"frequency_cm-1": 615, "symmetry": "B3g", "relative_intensity": null, "raman_active": true, "kinetic_energy": "O 78%, S 22%", "motion": "bends SO₄ groups"}, {"frequency_cm-1": 616, "symmetry": "B2g", "relative_intensity": null, "raman_active": true, "kinetic_energy": "O 80%, S 19%", "motion": "bends SO₄ groups"}, {"frequency_cm-1": 620, "symmetry": "B1g", "relative_intensity": null, "raman_active": true, "kinetic_energy": "O 79%, S 21%", "motion": "bends SO₄ groups"}, {"frequency_cm-1": 636, "symmetry": "B3u (∥ a)", "relative_intensity": 14, "raman_active": false, "kinetic_energy": "O 74%, S 25%", "motion": "bends SO₄ groups"}, {"frequency_cm-1": 636, "symmetry": "Ag", "relative_intensity": null, "raman_active": true, "kinetic_energy": "O 74%, S 26%", "motion": "bends SO₄ groups"}, {"frequency_cm-1": 661, "symmetry": "B1u (∥ c)", "relative_intensity": 0, "raman_active": false, "kinetic_energy": "O 82%, S 17%", "motion": "bends SO₄ groups"}, {"frequency_cm-1": 662, "symmetry": "B2g", "relative_intensity": null, "raman_active": true, "kinetic_energy": "O 79%, S 20%", "motion": "bends SO₄ groups"}, {"frequency_cm-1": 991, "symmetry": "B3u (∥ a)", "relative_intensity": 0, "raman_active": false, "kinetic_energy": "O 97%", "motion": "stretches S–O symmetrically"}, {"frequency_cm-1": 995, "symmetry": "B1u (∥ c)", "relative_intensity": 3, "raman_active": false, "kinetic_energy": "O 97%", "motion": "stretches S–O symmetrically"}, {"frequency_cm-1": 998, "symmetry": "B2g", "relative_intensity": null, "raman_active": true, "kinetic_energy": "O 98%", "motion": "stretches S–O symmetrically"}, {"frequency_cm-1": 1003, "symmetry": "Ag", "relative_intensity": null, "raman_active": true, "kinetic_energy": "O 98%", "motion": "stretches S–O symmetrically"}, {"frequency_cm-1": 1064, "symmetry": "B2u (∥ b)", "relative_intensity": 100, "raman_active": false, "kinetic_energy": "O 55%, S 45%", "motion": "stretches S–O antisymmetrically"}, {"frequency_cm-1": 1064, "symmetry": "Au", "relative_intensity": null, "raman_active": false, "kinetic_energy": "O 55%, S 45%", "motion": "stretches S–O antisymmetrically"}, {"frequency_cm-1": 1093, "symmetry": "B3g", "relative_intensity": null, "raman_active": true, "kinetic_energy": "O 55%, S 45%", "motion": "stretches S–O antisymmetrically"}, {"frequency_cm-1": 1094, "symmetry": "B1g", "relative_intensity": null, "raman_active": true, "kinetic_energy": "O 54%, S 45%", "motion": "stretches S–O antisymmetrically"}, {"frequency_cm-1": 1103, "symmetry": "Ag", "relative_intensity": null, "raman_active": true, "kinetic_energy": "O 57%, S 43%", "motion": "stretches S–O antisymmetrically"}, {"frequency_cm-1": 1112, "symmetry": "B1u (∥ c)", "relative_intensity": 80, "raman_active": false, "kinetic_energy": "O 57%, S 43%", "motion": "stretches S–O antisymmetrically"}, {"frequency_cm-1": 1134, "symmetry": "B3u (∥ a)", "relative_intensity": 2, "raman_active": false, "kinetic_energy": "O 59%, S 41%", "motion": "stretches S–O antisymmetrically"}, {"frequency_cm-1": 1157, "symmetry": "B2g", "relative_intensity": null, "raman_active": true, "kinetic_energy": "O 56%, S 44%", "motion": "stretches S–O antisymmetrically"}, {"frequency_cm-1": 1158, "symmetry": "Ag", "relative_intensity": null, "raman_active": true, "kinetic_energy": "O 60%, S 40%", "motion": "stretches S–O antisymmetrically"}, {"frequency_cm-1": 1185, "symmetry": "B3u (∥ a)", "relative_intensity": 85, "raman_active": false, "kinetic_energy": "O 59%, S 41%", "motion": "stretches S–O antisymmetrically"}, {"frequency_cm-1": 1195, "symmetry": "B2g", "relative_intensity": null, "raman_active": true, "kinetic_energy": "O 58%, S 42%", "motion": "stretches S–O antisymmetrically"}, {"frequency_cm-1": 1249, "symmetry": "B1u (∥ c)", "relative_intensity": 4, "raman_active": false, "kinetic_energy": "O 56%, S 44%", "motion": "stretches S–O antisymmetrically"}]}}, "ground_state": {"method": "r²SCAN", "program": "dft", "energy_above_hull_meV_per_atom": 44, "magnetic_order": "none"}, "notes_on_the_results": {"notes": ["The second strongest line, at 1185 cm⁻¹, is 85% as strong as the strongest, so a small error could make them change places. No line or strength counts as a value, since the structure is unstable.", "The Born charges, as means over directions and each element's atoms, are 2.61 for Ca, 3.52 for S and −1.53 for O. A line's dipole needn't follow from the mean Born charges, since their principal values run from −2.47 to −1.01 for O.", "An imaginary frequency means that in r²SCAN the crystal would distort along that vibration. Moving the atoms along the vibration at 98i cm⁻¹ would lower the space group to P2_1/c.", "The polar mode at 46 cm⁻¹ is so soft that a small error in the forces would move it far.", "The remaining notes are on the crystal's structure and ground state.", "The crystal lies 44 meV per atom above another structure of this formula, a measured one (COD 9017811) in space group Cmcm."]}, "run_times": {"this_property": ["r²SCAN DFPT Γ-point phonons, permittivity and Born charges with their ground state (24 atoms, 36 k-points, further k-points of its own for the field's response): 34 s on 16 vCPUs (AMD EPYC)."]}}